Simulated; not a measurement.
{"series": "NH2* → NH* + H* on Ru(10-15)", "what_changes": "the layer that covers the face", "about": "These values are gathered from the members' own records, and the series may have further members that aren't given here. A pair of members is compared in the methods that have both. The methods disagree on it if two put it in opposite orders, each by more than any stated margin, and it's otherwise too close to tell if one is within that margin. Signs are counted likewise. A percentage is null where the mean size is within the margin. Agreement between methods doesn't show that they're right.", "quantities": [{"quantity": "the top above the reactants, in eV", "methods_and_checks": ["Plane-wave PAW DFT. rev-vdW-DF2 made the structures and vibrations, from starts that learned potentials proposed, and r²SCAN+rVV10, optB88-vdW and RPBE are single points on those structures. optB88-vdW is close kin to rev-vdW-DF2, so their agreement shows little. RPBE has no dispersion, so it binds large fragments too weakly, to the slab and to each other. A star marks what is adsorbed. Energies are electronic, with no zero-point energy unless they say so. PET-MAD ran with D3 dispersion. A covered cell keeps its whole layer, and no barrier to getting through that is counted. Against 15 barriers of small molecules on Ru, Rh, Ir and NiAl, derived from measurements (three are those of functionals that match molecular beams, one of them RPBE), the mean absolute error was 0.41 eV (46% of the mean size) in rev-vdW-DF2, 0.50 (55%) in r²SCAN+rVV10, 0.35 (39%) in optB88-vdW and 0.16 (18%) in RPBE. On average rev-vdW-DF2 put the 7 from the gas 0.56 eV (77%) too low, the 5 splittings on the surface 0.29 eV (31%) too low and the 3 recombinations 0.28 eV (22%) too high. In rev-vdW-DF2, 29 differences between them of over 0.2 eV (0.87 on average) were 58% off, and 86% had the right sign. So rev-vdW-DF2 missed our pass mark (0.2 eV and 25%, with differences under 50% off and 85% right in sign). RPBE met it. Trends between faces are barely tested. No measured case had a halogen, a precursor or a large ligand, or was on Mo or a silicide. That check is of clean faces. Among spectators only two values were checked, water's binding among O on Ru and CO's barrier to burning among O on Rh (with 0.44 of a layer, against the measured 0.5), and the mean absolute error was 0.18 eV (20% of the mean size) in rev-vdW-DF2, 0.33 (37%) in r²SCAN+rVV10, 0.18 (21%) in optB88-vdW and 0.27 (30%) in RPBE. These are too few for a pass."], "members": [{"member": "none", "rev-vdW-DF2": 1.15, "r²SCAN+rVV10": 1.19, "optB88-vdW": 1.24, "RPBE": 1.33}, {"member": "NH*, 12 in the cell, or 8.9 a nm²", "note": "Its own record lists doubts.", "rev-vdW-DF2": 1.57, "r²SCAN+rVV10": 1.64, "optB88-vdW": 1.68, "RPBE": 1.87}], "agreement": {"margin": 0.05, "all methods but RPBE": {"on_each_member's_sign": {"agree": 2, "disagree": 0}, "on_each_pair's_order": {"agree": 1, "disagree": 0}}, "all methods": {"on_each_member's_sign": {"agree": 2, "disagree": 0}, "on_each_pair's_order": {"agree": 1, "disagree": 0}}, "r²SCAN+rVV10 against rev-vdW-DF2": {"on_each_member's_sign": {"agree": 2, "disagree": 0}, "on_each_pair's_order": {"agree": 1, "disagree": 0}, "mean_difference": 0.055, "mean_absolute_difference_as_percent_of_the_mean_size": 4.0, "mean_absolute_difference_in_changes_between_members_as_percent_of_their_mean_size": 7.1}, "optB88-vdW against rev-vdW-DF2": {"on_each_member's_sign": {"agree": 2, "disagree": 0}, "on_each_pair's_order": {"agree": 1, "disagree": 0}, "mean_difference": 0.1, "mean_absolute_difference_as_percent_of_the_mean_size": 7.4, "mean_absolute_difference_in_changes_between_members_as_percent_of_their_mean_size": 4.8}, "RPBE against rev-vdW-DF2": {"on_each_member's_sign": {"agree": 2, "disagree": 0}, "on_each_pair's_order": {"agree": 1, "disagree": 0}, "mean_difference": 0.24, "mean_absolute_difference_as_percent_of_the_mean_size": 17.6, "mean_absolute_difference_in_changes_between_members_as_percent_of_their_mean_size": 28.6}}}]}